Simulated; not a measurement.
{"property": "core-level binding energies and their shifts (XPS)", "surface": "Ru(0001), with a full layer of H in fcc hollows", "species": "CH3 (methyl radical), adsorbed whole. Its C is bonded to 1 Ru of the surface.", "structure_from": "r²SCAN+rVV10 in our DFT code relaxed it, after a search with a learned potential. It's the lowest structure found in which the adsorbate stays whole, but the search also met a lower product of a reaction. In that functional it lies at -1.06 eV from the clean slab and the free adsorbate.", "series": ["Core levels after adsorption of CHx on Ru(0001), with a full layer of H in fcc hollows, changing the number of H", "Core levels after adsorption of the radicals CH3, NH2, OH and F on Ru(0001), with a full layer of H in fcc hollows, changing the element", "Core levels after adsorption of CH3 on Ru(0001), changing how the surface is ended"], "slab": "The slab was cut from the bulk crystal, with 4 atomic layers. The lowest 2 are held at the bulk's places. Here its cell has 64 Ru, 19 H and C in all, on 1.01 nm², which makes 0.99 of the added species per nm².", "definition": "A binding energy is the energy that takes one electron out of that atom's core shell, with the other electrons relaxed and the nuclei held, as in the main line of an X-ray photoelectron spectrum (XPS). It counts from the Fermi level. For a shift from a gas, the clean face's work function is added. A shift is this line less the other, so that a positive one is a higher binding energy. Its initial-state part is the change in the depth of the shell's Kohn–Sham level without a hole, and its final-state part is the rest, which is negative where the hole is better screened. Satellites, multiplets and vibrations are left out.", "method": "Plane-wave PAW DFT in VASP 6.6.1, in r²SCAN, RPBE and PBEsol, all on that one structure, with a cutoff of 450 eV, real-space projectors, Gaussian smearing of 0.15 eV, a shifted 3×3 mesh, and the Coulomb kernel cut off across the vacuum. The PAW files are Ru, H and C. Each energy is the difference of two self-consistent total energies, with and without the hole (ΔSCF). The hole is spherical and has no spin, and the rest of the core is frozen. The runs have no spin. The electron goes to the Fermi level. Our own classical correction, for a charge and its mirror image with the calculated dipole, takes out the repulsion of the hole's periodic images. Charges are Bader's, from critic2, and count the hole's own. They're only a rough guide to a shift, since a hole makes its atom's basin swell, and the border between two atoms of one element moves easily. So a species' gain of Bader electrons overstates what the hole draws from the slab, most of all where its atom is bonded to the surface. A bond here is a distance within about 0.4 Å of the sum of two covalent radii.", "scale": "The calculation gives only differences, so each functional is made to match one measured line of each element, which no shift depends on: C 1s at 290.84 eV in CH4 gas (as given by Wang and Chong, 2025); Ru 3d5/2 at 280 eV from the Fermi level in ruthenium (as given by the X-Ray Data Booklet).", "known_errors": "Our lab check was on faces of metals, clean and with atoms or small molecules. r²SCAN missed 19 measured shifts of the substrate's own top atoms by 0.07 eV on average, or 20% of their mean size (RPBE by 0.06 eV and PBEsol by 0.06 eV), and by 0.1 at most, and had the right sign in 15 of the 15 of 0.2 eV or more. It missed 34 binding energies by 0.20 eV on average, or 0.05% (RPBE by 0.26 eV and PBEsol by 0.27 eV), and by 0.7 at most. In a change of those from one species or surface to another it missed by 0.29 eV, or 23% of the changes' mean size. That met our own marks. On the molecules by which we chose the PAW files, r²SCAN's shifts differed on average from those of all-electron PySCF, whose whole core relaxes, by 0.05 eV for C (1%; 10 molecules; 0.03 eV in the final-state part alone) and 0.34 eV for Ru (5%; 3 molecules; 0.07 eV in the final-state part alone). In tests on Al, Cu or Ru, a line moved by 0.02 eV on average and 0.07 at most with the holes twice as far apart, at the same coverage (6 holes, in PBEsol); by 0.01 eV on average and 0.02 at most with a finer k-mesh (6 holes, in PBEsol); by 0.04 eV on average and 0.14 at most with a cutoff of 600 eV and exact projectors (6 holes, in r²SCAN). At the top of a tall species the holes' distance moved one by 0.11 eV. No thicker slab of a metal was tested. No shift of a surface species from a free molecule was checked against measurements, and such a one also has the error of the face's vacuum level. The lines are for this coverage, and include the field of the species in the other cells. In three PBEsol tests outside metals, a quarter of the coverage moved a line by 0.14 to 0.37 eV, or 14 to 27% of the species' change to the vacuum level. A line also depends on its structure: bonds 0.02 Å shorter moved one molecule's Hf 4f by 0.22 eV.", "substrate": {"about": "Its own lines are of a hole in a supercell of 96 atoms of the bulk crystal, at the slab's calculated lattice. The scales' crystals have lattices of their own, so even a pure metal's line can differ a little from the one that sets its scale.", "binding_energy_eV": {"Ru 3d5/2": {"r²SCAN": 279.99, "RPBE": 280.0, "PBEsol": 279.99}}, "clean_face's_work_function_eV": {"r²SCAN": 5.0, "RPBE": 4.84, "PBEsol": 5.03}, "work_function_with_the_species_in_r²SCAN_eV": 4.88}, "lines": [{"line": "C 1s", "atom": "C1", "which_is": "C in CH3, bonded to 3 H, and to Ru of the surface", "atoms_like_it_with_itself": 1, "bond_lengths_ang": {"H": [1.09, 1.09, 1.09], "surface Ru": [2.21]}, "height_over_the_clean_face's_outermost_heavy_atom_ang": 2.4, "binding_energy_eV": {"r²SCAN": 282.68, "RPBE": 282.8, "PBEsol": 282.85}, "shifts": [{"from": "free CH4's C bonded to 4 H", "eV": {"r²SCAN": -3.15, "RPBE": -3.2, "PBEsol": -2.96}, "initial-state_part_in_r²SCAN_eV": 0.99, "final-state_part_in_r²SCAN_eV": -4.14}], "in_r²SCAN": {"bader_charge_without_and_with_the_hole_e": [-0.14, -1.13], "species'_gain_of_bader_electrons_with_the_hole": 0.68, "correction_for_the_hole's_images_already_included_eV": -0.03}}, {"line": "Ru 3d5/2", "atom": "Ru2", "which_is": "surface Ru bonded to 3 H and 9 Ru, and to C of the species", "atoms_like_it_with_itself": 1, "bond_lengths_ang": {"H": [1.8, 1.81, 1.81], "Ru": "2.73 to 2.79", "species C": [2.21]}, "height_over_the_clean_face's_outermost_heavy_atom_ang": 0.2, "binding_energy_eV": {"r²SCAN": 279.89, "RPBE": 279.91, "PBEsol": 279.87}, "shifts": [{"from": "the substrate's own line", "eV": {"r²SCAN": -0.1, "RPBE": -0.09, "PBEsol": -0.12}, "initial-state_part_in_r²SCAN_eV": -0.12, "final-state_part_in_r²SCAN_eV": 0.02}], "in_r²SCAN": {"bader_charge_without_and_with_the_hole_e": [0.28, -0.06], "correction_for_the_hole's_images_already_included_eV": 0.0}}], "agreement_of_the_functionals": {"shifts_whose_sign_they_agree_on": 1, "shifts_whose_sign_they_disagree_on": 0, "other_shifts_within_0.1_eV_of_zero_in_one_or_more": 1, "their_mean_span": "0.14 eV, or 8% of the shifts' mean size"}, "clean_face's_top_atoms'_binding_energies_in_r²SCAN_eV": ["Ru bonded to 3 H and 9 Ru, 0.0 Å deep: 279.77", "Ru bonded to 12 Ru, 2.1 Å deep: 280.10"], "structure": {"about": "In Å, with z along the outward normal. The atoms with lines are numbered, and the rest of the species and the slab's nearest atoms follow.", "cell_ang": [[10.788, 0.0, 0.0], [-5.394, 9.343, 0.0], [0.0, 0.0, 20.0]], "atoms": ["C1 0.00 0.00 0.00", "Ru2 0.00 0.00 -2.21", "H -0.89 0.52 0.34", "H 0.00 -1.03 0.35", "H 0.89 0.52 0.35", "H 1.41 -0.82 -1.45", "H -1.42 -0.82 -1.45", "H 0.00 1.64 -1.45", "H -2.69 1.55 -1.40", "H 0.00 -3.11 -1.40", "H 2.69 1.55 -1.40", "Ru -1.36 2.36 -2.44", "Ru 1.36 -2.36 -2.45", "Ru 2.72 0.00 -2.45", "Ru 1.36 2.36 -2.44", "Ru -2.72 0.00 -2.44", "Ru -1.36 -2.36 -2.44", "Ru -1.34 0.78 -4.53", "Ru 0.00 -1.55 -4.53", "Ru 1.34 0.78 -4.53"]}, "run_times": ["the ground state of a slab in VASP, in PBEsol and then RPBE and then r²SCAN (84 atoms): 1,398 s on 16 vCPUs (AMD EPYC).", "a core hole of a slab in VASP, in PBEsol and then RPBE and then r²SCAN, 2 runs (84 atoms): 1,320 to 1,996 s each on 16 vCPUs (AMD EPYC, Intel Xeon)."]}